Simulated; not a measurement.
{"material": "amorphous Hf₀.₆La₀.₄O₁.₃₁N₀.₃₃ on GaN", "family": "amorphous insulators on GaN and silicon carbide", "design": {"channel": "GaN", "host": "Hf", "guest": "La", "share": 0.4, "nitrogen": 0.2}, "what": "one periodic stack of amorphous Hf₀.₆La₀.₄O₁.₃₁N₀.₃₃ and GaN(0001), with two interfaces", "formula": "Ga120Hf24La16H18N134O60", "method": "Quenched from the melt with the learned potential PET-MAD, and partly relaxed in r²SCAN with the channel's inner planes held. The barriers use this stack's line-up, HSE06 edges for the channel, and dielectric-dependent PBE0 edges for the vibrating glass. The channel is two mirrored halves, whose backs are capped with hydrogen and face each other across a gap.", "check_against_measurements": {"summary": "Barriers for holes were compared with 18 photoemission values from three groups, mostly of simple oxides on GaN. A change of insulator within one group's values was 0.63 eV off, against 1.03 eV for predicting no change, but among the metal oxides alone it was hardly better than predicting no change. Barriers for electrons failed the same check (1.6 eV off, no better than no change), and oxynitrides, the interface's own dipole and the other properties are unchecked.", "properties": {"barrier for holes": {"bar": "missed, with an error in a change of 0.63 eV, where 0.5 was allowed and predicting no change gives 1.03", "least_change_taken_as_resolved": "0.65 eV"}}, "failed": {"barrier for electrons": "an error in a change of 1.63 eV, against a bar of 0.50 and 1.60 for predicting no change"}}, "known_limit": "Against 12 measured cases on GaN and SiC, ten of this method's conduction edges were within about 0.8 eV, as often high as low. MgO's was about 3 eV too low, and that of an oxide of Al and Ti 1.5 eV too high. So a change in the barrier for electrons between insulators was no better than predicting none.", "caveats": ["By our own rule, a cell is partly crystallised if its cations' strongest Bragg peak is over half a perfect crystal's. Glassy ones have 0.15 to 0.4 of it, and some lie between.", "The hybrid's gaps of these glasses can miss those of real films by about 2 eV either way. Silica's is 9.9 eV against a measured 8.9 (Afanas'ev and Stesmans, 2000), and MgO's barriers on GaN are 2.3 eV for holes and 0.1 for electrons, against a measured 1.2 and 2.8 (Supardan and colleagues, 2019)."], "against_photoemission": "This very pair wasn't compared. In the check's HfO₂ on GaN, the barrier for holes is 0.31 eV above the median of 2 series of measurements (whose values span 1.3 eV). Nitrogen moves the valence edge, and this design may miss by another amount.", "quench_ps": 13.8, "partly_crystallised": false, "strongest_bragg_peak_of_the_cations": 0.194, "barriers_ev": {"electrons": 1.269, "holes": -0.008}, "r2scan_gap_at_one_k_point_ev": 1.545, "largest_force_left_ev_angstrom": 0.486, "structure_from_learned_potential": {"lattice_angstrom": [[9.567, 5.524, 0.0], [-9.567, 5.524, 0.0], [0.0, 0.0, 47.772]], "sites_fractional": [["Ga", 0.9941, 0.4992, 0.5865], ["Ga", 0.1642, 0.8323, 0.588], ["Ga", 0.9992, 0.003, 0.5893], ["Ga", 0.1651, 0.3372, 0.5882], ["Ga", 0.3312, 0.6676, 0.5848], ["Ga", 0.3296, 0.1677, 0.588], ["Ga", 0.4997, 0.5009, 0.5874], ["Ga", 0.6703, 0.8331, 0.586], ["Ga", 0.4985, 0.0043, 0.5846], ["Ga", 0.6623, 0.3313, 0.5865], ["Ga", 0.8288, 0.6665, 0.5862], ["Ga", 0.8291, 0.1644, 0.5888], ["N", 0.162, 0.6665, 0.5736], ["N", 0.3288, 0.0004, 0.5741], ["N", 0.1642, 0.1689, 0.5749], ["N", 0.3318, 0.5002, 0.574], ["N", 0.5007, 0.8369, 0.5735], ["N", 0.4955, 0.3307, 0.5742], ["N", 0.6652, 0.6653, 0.5723], ["N", 0.8361, 0.0029, 0.5742], ["N", 0.6659, 0.1677, 0.5731], ["N", 0.8283, 0.4997, 0.5735], ["N", 0.9984, 0.8353, 0.5751], ["N", 0.9964, 0.3325, 0.5749], ["Ga", 0.1657, 0.6669, 0.5327], ["Ga", 0.3323, 0.0002, 0.5329], ["Ga", 0.1661, 0.1667, 0.5336], ["Ga", 0.3332, 0.4993, 0.5329], ["Ga", 0.5007, 0.8339, 0.5325], ["Ga", 0.4993, 0.3328, 0.5331], ["Ga", 0.6664, 0.6662, 0.5323], ["Ga", 0.8344, 0.0008, 0.5333], ["Ga", 0.6675, 0.1672, 0.5325], ["Ga", 0.8326, 0.5, 0.5327], ["Ga", 0.9999, 0.8341, 0.5335], ["Ga", 0.9995, 0.3327, 0.5335], ["N", 0.0, 0.5, 0.5196], ["N", 0.1667, 0.8333, 0.5196], ["N", 0.0, 0.0, 0.5196], ["N", 0.1667, 0.3333, 0.5196], ["N", 0.3333, 0.6667, 0.5196], ["N", 0.3333, 0.1667, 0.5196], ["N", 0.5, 0.5, 0.5196], ["N", 0.6667, 0.8333, 0.5196], ["N", 0.5, 0.0, 0.5196], ["N", 0.6667, 0.3333, 0.5196], ["N", 0.8333, 0.6667, 0.5196], ["N", 0.8333, 0.1667, 0.5196], ["Ga", 0.0, 0.5, 0.4786], ["Ga", 0.1667, 0.8333, 0.4786], ["Ga", 0.0, 0.0, 0.4786], ["Ga", 0.1667, 0.3333, 0.4786], ["Ga", 0.3333, 0.6667, 0.4786], ["Ga", 0.3333, 0.1667, 0.4786], ["Ga", 0.5, 0.5, 0.4786], ["Ga", 0.6667, 0.8333, 0.4786], ["Ga", 0.5, 0.0, 0.4786], ["Ga", 0.6667, 0.3333, 0.4786], ["Ga", 0.8333, 0.6667, 0.4786], ["Ga", 0.8333, 0.1667, 0.4786], ["N", 0.1667, 0.6667, 0.4652], ["N", 0.3333, 1.0, 0.4652], ["N", 0.1667, 0.1667, 0.4652], ["N", 0.3333, 0.5, 0.4652], ["N", 0.5, 0.8333, 0.4652], ["N", 0.5, 0.3333, 0.4652], ["N", 0.6667, 0.6667, 0.4652], ["N", 0.8333, 1.0, 0.4652], ["N", 0.6667, 0.1667, 0.4652], ["N", 0.8333, 0.5, 0.4652], ["N", 0.0, 0.8333, 0.4652], ["N", 1.0, 0.3333, 0.4652], ["Ga", 0.1667, 0.6667, 0.4242], ["Ga", 0.3333, 1.0, 0.4242], ["Ga", 0.1667, 0.1667, 0.4242], ["Ga", 0.3333, 0.5, 0.4242], ["Ga", 0.5, 0.8333, 0.4242], ["Ga", 0.5, 0.3333, 0.4242], ["Ga", 0.6667, 0.6667, 0.4242], ["Ga", 0.8333, 1.0, 0.4242], ["Ga", 0.6667, 0.1667, 0.4242], ["Ga", 0.8333, 0.5, 0.4242], ["Ga", 0.0, 0.8333, 0.4242], ["Ga", 1.0, 0.3333, 0.4242], ["N", 0.0, 0.5, 0.4108], ["N", 0.1667, 0.8333, 0.4108], ["N", 0.0, 0.0, 0.4108], ["N", 0.1667, 0.3333, 0.4108], ["N", 0.3333, 0.6667, 0.4108], ["N", 0.3333, 0.1667, 0.4108], ["N", 0.5, 0.5, 0.4108], ["N", 0.6667, 0.8333, 0.4108], ["N", 0.5, 0.0, 0.4108], ["N", 0.6667, 0.3333, 0.4108], ["N", 0.8333, 0.6667, 0.4108], ["N", 0.8333, 0.1667, 0.4108], ["Ga", 0.0, 0.5, 0.3699], ["Ga", 0.1667, 0.8333, 0.3699], ["Ga", 0.0, 0.0, 0.3699], ["Ga", 0.1667, 0.3333, 0.3699], ["Ga", 0.3333, 0.6667, 0.3699], ["Ga", 0.3333, 0.1667, 0.3699], ["Ga", 0.5, 0.5, 0.3699], ["Ga", 0.6667, 0.8333, 0.3699], ["Ga", 0.5, 0.0, 0.3699], ["Ga", 0.6667, 0.3333, 0.3699], ["Ga", 0.8333, 0.6667, 0.3699], ["Ga", 0.8333, 0.1667, 0.3699], ["N", 0.1667, 0.6667, 0.3565], ["N", 0.3333, 1.0, 0.3565], ["N", 0.1667, 0.1667, 0.3565], ["N", 0.3333, 0.5, 0.3565], ["N", 0.5, 0.8333, 0.3565], ["N", 0.5, 0.3333, 0.3565], ["N", 0.6667, 0.6667, 0.3565], ["N", 0.8333, 1.0, 0.3565], ["N", 0.6667, 0.1667, 0.3565], ["N", 0.8333, 0.5, 0.3565], ["N", 0.0, 0.8333, 0.3565], ["N", 1.0, 0.3333, 0.3565], ["H", 0.3333, 1.0, 0.3351], ["H", 0.1667, 0.1667, 0.3351], ["H", 0.3333, 0.5, 0.3351], ["H", 0.5, 0.8333, 0.3351], ["H", 0.6667, 0.6667, 0.3351], ["H", 0.6667, 0.1667, 0.3351], ["H", 0.8333, 0.5, 0.3351], ["H", 0.0, 0.8333, 0.3351], ["H", 1.0, 0.3333, 0.3351], ["Ga", 0.9958, 0.4967, 1.0], ["Ga", 0.1669, 0.8387, 0.0015], ["Ga", 0.9979, 0.9991, 0.0013], ["Ga", 0.1656, 0.3345, 0.998], ["Ga", 0.3345, 0.6684, 0.0009], ["Ga", 0.3307, 0.1664, 0.9971], ["Ga", 0.5039, 0.5012, 0.9994], ["Ga", 0.6653, 0.8358, 0.9977], ["Ga", 0.4957, 0.9995, 0.9976], ["Ga", 0.6626, 0.3273, 0.0095], ["Ga", 0.8335, 0.6689, 0.0006], ["Ga", 0.8341, 0.1678, 0.9987], ["N", 0.1634, 0.6654, 0.0128], ["N", 0.3338, 0.0041, 0.0137], ["N", 0.1658, 0.1692, 0.0128], ["N", 0.3339, 0.499, 0.0121], ["N", 0.4998, 0.8352, 0.0128], ["N", 0.4965, 0.3316, 0.0137], ["N", 0.6667, 0.6699, 0.0131], ["N", 0.831, 0.0011, 0.0129], ["N", 0.666, 0.162, 0.0139], ["N", 0.831, 0.4986, 0.0138], ["N", 0.9983, 0.833, 0.0143], ["N", 0.0002, 0.3339, 0.0128], ["Ga", 0.1667, 0.6668, 0.0542], ["Ga", 0.3342, 0.0014, 0.0541], ["Ga", 0.167, 0.1674, 0.0538], ["Ga", 0.3329, 0.4993, 0.0538], ["Ga", 0.5007, 0.834, 0.0538], ["Ga", 0.4964, 0.3327, 0.0552], ["Ga", 0.6665, 0.6678, 0.054], ["Ga", 0.8326, 0.9997, 0.0539], ["Ga", 0.6666, 0.1628, 0.0552], ["Ga", 0.8355, 0.5022, 0.0555], ["Ga", 0.0002, 0.8338, 0.0549], ["Ga", 0.0004, 0.3329, 0.054], ["N", 0.0, 0.5, 0.0678], ["N", 0.1667, 0.8333, 0.0678], ["N", 0.0, 0.0, 0.0678], ["N", 0.1667, 0.3333, 0.0678], ["N", 0.3333, 0.6667, 0.0678], ["N", 0.3333, 0.1667, 0.0678], ["N", 0.5, 0.5, 0.0678], ["N", 0.6667, 0.8333, 0.0678], ["N", 0.5, 0.0, 0.0678], ["N", 0.6667, 0.3333, 0.0678], ["N", 0.8333, 0.6667, 0.0678], ["N", 0.8333, 0.1667, 0.0678], ["Ga", 0.0, 0.5, 0.1087], ["Ga", 0.1667, 0.8333, 0.1087], ["Ga", 0.0, 0.0, 0.1087], ["Ga", 0.1667, 0.3333, 0.1087], ["Ga", 0.3333, 0.6667, 0.1087], ["Ga", 0.3333, 0.1667, 0.1087], ["Ga", 0.5, 0.5, 0.1087], ["Ga", 0.6667, 0.8333, 0.1087], ["Ga", 0.5, 0.0, 0.1087], ["Ga", 0.6667, 0.3333, 0.1087], ["Ga", 0.8333, 0.6667, 0.1087], ["Ga", 0.8333, 0.1667, 0.1087], ["N", 0.1667, 0.6667, 0.1221], ["N", 0.3333, 1.0, 0.1221], ["N", 0.1667, 0.1667, 0.1221], ["N", 0.3333, 0.5, 0.1221], ["N", 0.5, 0.8333, 0.1221], ["N", 0.5, 0.3333, 0.1221], ["N", 0.6667, 0.6667, 0.1221], ["N", 0.8333, 1.0, 0.1221], ["N", 0.6667, 0.1667, 0.1221], ["N", 0.8333, 0.5, 0.1221], ["N", 0.0, 0.8333, 0.1221], ["N", 1.0, 0.3333, 0.1221], ["Ga", 0.1667, 0.6667, 0.1631], ["Ga", 0.3333, 1.0, 0.1631], ["Ga", 0.1667, 0.1667, 0.1631], ["Ga", 0.3333, 0.5, 0.1631], ["Ga", 0.5, 0.8333, 0.1631], ["Ga", 0.5, 0.3333, 0.1631], ["Ga", 0.6667, 0.6667, 0.1631], ["Ga", 0.8333, 1.0, 0.1631], ["Ga", 0.6667, 0.1667, 0.1631], ["Ga", 0.8333, 0.5, 0.1631], ["Ga", 0.0, 0.8333, 0.1631], ["Ga", 1.0, 0.3333, 0.1631], ["N", 0.0, 0.5, 0.1765], ["N", 0.1667, 0.8333, 0.1765], ["N", 0.0, 0.0, 0.1765], ["N", 0.1667, 0.3333, 0.1765], ["N", 0.3333, 0.6667, 0.1765], ["N", 0.3333, 0.1667, 0.1765], ["N", 0.5, 0.5, 0.1765], ["N", 0.6667, 0.8333, 0.1765], ["N", 0.5, 0.0, 0.1765], ["N", 0.6667, 0.3333, 0.1765], ["N", 0.8333, 0.6667, 0.1765], ["N", 0.8333, 0.1667, 0.1765], ["Ga", 0.0, 0.5, 0.2175], ["Ga", 0.1667, 0.8333, 0.2175], ["Ga", 0.0, 0.0, 0.2175], ["Ga", 0.1667, 0.3333, 0.2175], ["Ga", 0.3333, 0.6667, 0.2175], ["Ga", 0.3333, 0.1667, 0.2175], ["Ga", 0.5, 0.5, 0.2175], ["Ga", 0.6667, 0.8333, 0.2175], ["Ga", 0.5, 0.0, 0.2175], ["Ga", 0.6667, 0.3333, 0.2175], ["Ga", 0.8333, 0.6667, 0.2175], ["Ga", 0.8333, 0.1667, 0.2175], ["N", 0.1667, 0.6667, 0.2309], ["N", 0.3333, 1.0, 0.2309], ["N", 0.1667, 0.1667, 0.2309], ["N", 0.3333, 0.5, 0.2309], ["N", 0.5, 0.8333, 0.2309], ["N", 0.5, 0.3333, 0.2309], ["N", 0.6667, 0.6667, 0.2309], ["N", 0.8333, 1.0, 0.2309], ["N", 0.6667, 0.1667, 0.2309], ["N", 0.8333, 0.5, 0.2309], ["N", 0.0, 0.8333, 0.2309], ["N", 1.0, 0.3333, 0.2309], ["H", 0.3333, 1.0, 0.2522], ["H", 0.1667, 0.1667, 0.2522], ["H", 0.3333, 0.5, 0.2522], ["H", 0.5, 0.8333, 0.2522], ["H", 0.6667, 0.6667, 0.2522], ["H", 0.6667, 0.1667, 0.2522], ["H", 0.8333, 0.5, 0.2522], ["H", 0.0, 0.8333, 0.2522], ["H", 1.0, 0.3333, 0.2522], ["La", 0.8223, 0.8062, 0.9323], ["La", 0.8386, 0.6503, 0.7146], ["O", 0.1645, 0.98, 0.6755], ["O", 0.3083, 0.1495, 0.6276], ["La", 0.7013, 0.4356, 0.9425], ["O", 0.5233, 0.504, 0.6247], ["O", 0.3249, 0.3126, 0.6798], ["O", 0.7856, 0.1209, 0.7389], ["Hf", 0.9747, 0.3231, 0.9306], ["Hf", 0.9582, 0.2227, 0.7599], ["La", 0.6482, 0.2834, 0.8718], ["O", 0.1405, 0.5197, 0.9143], ["La", 0.1608, 0.5902, 0.656], ["Hf", 0.3973, 0.6313, 0.808], ["Hf", 0.4994, 0.323, 0.7006], ["N", 0.8715, 0.7623, 0.8025], ["N", 0.0453, 0.6443, 0.845], ["O", 0.7167, 0.1372, 0.8518], ["La", 0.2321, 0.9417, 0.7262], ["O", 0.517, 0.074, 0.7798], ["O", 0.1875, 0.0002, 0.775], ["O", 0.6179, 0.4254, 0.7856], ["N", 0.8435, 0.859, 0.8699], ["O", 0.3883, 0.4328, 0.8095], ["Hf", 0.4409, 0.7767, 0.702], ["O", 0.0168, 0.0096, 0.6296], ["O", 0.2464, 0.8138, 0.9136], ["O", 0.5759, 0.6871, 0.8362], ["O", 0.8103, 0.3353, 0.6732], ["N", 0.4073, 0.2253, 0.8501], ["O", 0.3228, 0.6623, 0.9614], ["O", 0.8992, 0.0522, 0.7871], ["Hf", 0.3275, 0.0033, 0.651], ["O", 0.897, 0.3272, 0.7838], ["O", 0.8014, 0.311, 0.9129], ["N", 0.3588, 0.8181, 0.7368], ["O", 0.6739, 0.3218, 0.6254], ["N", 0.9843, 0.1583, 0.911], ["O", 0.9942, 0.9892, 0.9624], ["Hf", 0.9861, 0.8311, 0.652], ["O", 0.2632, 0.5367, 0.8414], ["La", 0.0448, 0.4676, 0.8203], ["Hf", 0.1347, 0.1456, 0.9402], ["Hf", 0.9418, 0.7564, 0.8436], ["N", 0.828, 0.7994, 0.6772], ["N", 0.4975, 0.0178, 0.959], ["O", 0.3307, 0.6886, 0.6233], ["La", 0.2426, 0.6926, 0.8742], ["O", 0.73, 0.5717, 0.8452], ["O", 0.175, 0.84, 0.9628], ["La", 0.6519, 0.025, 0.9283], ["La", 0.711, 0.9529, 0.8368], ["N", 0.2231, 0.6054, 0.7857], ["O", 0.4172, 0.1718, 0.731], ["Hf", 0.2121, 0.3517, 0.7128], ["O", 0.6209, 0.9804, 0.6736], ["O", 0.4885, 0.1621, 0.6739], ["O", 0.978, 0.6524, 0.6723], ["Hf", 0.3402, 0.0174, 0.937], ["La", 0.325, 0.9248, 0.8067], ["Hf", 0.0285, 0.0582, 0.8782], ["La", 0.5896, 0.9074, 0.7631], ["O", 0.4288, 0.4831, 0.8815], ["O", 0.67, 0.8431, 0.959], ["O", 0.1376, 0.2148, 0.7474], ["N", 0.318, 0.1684, 0.9579], ["O", 0.1656, 0.8412, 0.6275], ["N", 0.6629, 0.8138, 0.6246], ["O", 0.1663, 0.3371, 0.6274], ["Hf", 0.3111, 0.0505, 0.8733], ["O", 0.4923, 0.6884, 0.6686], ["O", 0.8362, 0.189, 0.9604], ["O", 0.8298, 0.666, 0.6266], ["O", 0.0713, 0.3993, 0.7349], ["O", 0.565, 0.6796, 0.7809], ["O", 0.3487, 0.9108, 0.8529], ["Hf", 0.98, 0.9301, 0.7766], ["O", 0.1133, 0.9504, 0.8491], ["O", 0.0601, 0.2053, 0.6856], ["O", 0.0601, 0.6918, 0.7356], ["O", 0.5256, 0.4948, 0.9613], ["Hf", 0.1647, 0.6687, 0.9446], ["N", 0.1737, 0.0535, 0.905], ["La", 0.6811, 0.2827, 0.7613], ["O", 0.3359, 0.8343, 0.6728], ["Hf", 0.8138, 0.4852, 0.6495], ["O", 0.151, 0.3284, 0.9578], ["O", 0.8352, 0.6534, 0.9624], ["O", 0.2714, 0.5717, 0.7055], ["Hf", 0.3262, 0.3565, 0.8495], ["O", 0.4883, 0.8458, 0.8102], ["Hf", 0.6412, 0.6541, 0.6503], ["La", 0.4192, 0.5579, 0.9303], ["O", 0.9869, 0.4961, 0.9602], ["O", 0.9308, 0.8812, 0.7375], ["Hf", 0.6627, 0.6013, 0.806], ["O", 0.5798, 0.7576, 0.9029], ["N", 0.7042, 0.5679, 0.9079], ["O", 0.7945, 0.1439, 0.6264], ["O", 0.4006, 0.4041, 0.7293], ["Hf", 0.1704, 0.1969, 0.651], ["Hf", 0.1832, 0.6154, 0.7443], ["Hf", 0.6408, 0.6498, 0.876], ["O", 0.4907, 0.009, 0.6255], ["Hf", 0.5151, 0.8395, 0.6403], ["O", 0.6744, 0.4155, 0.7248], ["Hf", 0.6738, 0.1688, 0.6524], ["La", 0.8256, 0.9905, 0.6969], ["N", 0.4765, 0.1103, 0.902], ["La", 0.3632, 0.2808, 0.7709], ["O", 0.9808, 0.5074, 0.6252], ["O", 0.121, 0.2246, 0.8518], ["O", 0.6626, 0.4985, 0.6742], ["O", 0.6199, 0.829, 0.7208]]}, "structure_after_r2scan": {"lattice_angstrom": [[9.567, 5.524, 0.0], [-9.567, 5.524, 0.0], [0.0, 0.0, 47.772]], "sites_fractional": [["Ga", 0.9989, 0.4988, 0.587], ["Ga", 0.1684, 0.832, 0.5883], ["Ga", 0.0031, 0.0033, 0.5895], ["Ga", 0.169, 0.3362, 0.5887], ["Ga", 0.3354, 0.6679, 0.5856], ["Ga", 0.3335, 0.1671, 0.588], ["Ga", 0.5035, 0.5006, 0.588], ["Ga", 0.6742, 0.8325, 0.5866], ["Ga", 0.5023, 0.0037, 0.5851], ["Ga", 0.6662, 0.3314, 0.587], ["Ga", 0.8326, 0.6662, 0.5865], ["Ga", 0.8327, 0.164, 0.5888], ["N", 0.1663, 0.6664, 0.5738], ["N", 0.3328, 0.9999, 0.5742], ["N", 0.168, 0.1684, 0.5748], ["N", 0.3356, 0.5005, 0.5743], ["N", 0.5044, 0.8366, 0.5736], ["N", 0.4995, 0.3307, 0.5743], ["N", 0.6688, 0.6648, 0.5725], ["N", 0.8395, 0.0025, 0.5742], ["N", 0.669, 0.1676, 0.5733], ["N", 0.8327, 0.4995, 0.5738], ["N", 0.0022, 0.8352, 0.5752], ["N", 0.0003, 0.3322, 0.575], ["Ga", 0.1663, 0.6669, 0.533], ["Ga", 0.3328, 0.0002, 0.5331], ["Ga", 0.1665, 0.1668, 0.5337], ["Ga", 0.3336, 0.4994, 0.5333], ["Ga", 0.5011, 0.8339, 0.5328], ["Ga", 0.4998, 0.333, 0.5334], ["Ga", 0.6667, 0.6662, 0.5326], ["Ga", 0.8348, 0.0008, 0.5335], ["Ga", 0.6677, 0.1672, 0.5328], ["Ga", 0.8331, 0.5, 0.533], ["Ga", 0.0003, 0.8342, 0.5337], ["Ga", 0.0, 0.3327, 0.5337], ["N", 0.0, 0.5, 0.5196], ["N", 0.1667, 0.8333, 0.5196], ["N", 0.0, 0.0, 0.5196], ["N", 0.1667, 0.3333, 0.5196], ["N", 0.3333, 0.6667, 0.5196], ["N", 0.3333, 0.1667, 0.5196], ["N", 0.5, 0.5, 0.5196], ["N", 0.6667, 0.8333, 0.5196], ["N", 0.5, 0.0, 0.5196], ["N", 0.6667, 0.3333, 0.5196], ["N", 0.8333, 0.6667, 0.5196], ["N", 0.8333, 0.1667, 0.5196], ["Ga", 0.0, 0.5, 0.4786], ["Ga", 0.1667, 0.8333, 0.4786], ["Ga", 0.0, 0.0, 0.4786], ["Ga", 0.1667, 0.3333, 0.4786], ["Ga", 0.3333, 0.6667, 0.4786], ["Ga", 0.3333, 0.1667, 0.4786], ["Ga", 0.5, 0.5, 0.4786], ["Ga", 0.6667, 0.8333, 0.4786], ["Ga", 0.5, 0.0, 0.4786], ["Ga", 0.6667, 0.3333, 0.4786], ["Ga", 0.8333, 0.6667, 0.4786], ["Ga", 0.8333, 0.1667, 0.4786], ["N", 0.1667, 0.6667, 0.4652], ["N", 0.3333, 1.0, 0.4652], ["N", 0.1667, 0.1667, 0.4652], ["N", 0.3333, 0.5, 0.4652], ["N", 0.5, 0.8333, 0.4652], ["N", 0.5, 0.3333, 0.4652], ["N", 0.6667, 0.6667, 0.4652], ["N", 0.8333, 1.0, 0.4652], ["N", 0.6667, 0.1667, 0.4652], ["N", 0.8333, 0.5, 0.4652], ["N", 0.0, 0.8333, 0.4652], ["N", 1.0, 0.3333, 0.4652], ["Ga", 0.1667, 0.6667, 0.4242], ["Ga", 0.3333, 1.0, 0.4242], ["Ga", 0.1667, 0.1667, 0.4242], ["Ga", 0.3333, 0.5, 0.4242], ["Ga", 0.5, 0.8333, 0.4242], ["Ga", 0.5, 0.3333, 0.4242], ["Ga", 0.6667, 0.6667, 0.4242], ["Ga", 0.8333, 1.0, 0.4242], ["Ga", 0.6667, 0.1667, 0.4242], ["Ga", 0.8333, 0.5, 0.4242], ["Ga", 0.0, 0.8333, 0.4242], ["Ga", 1.0, 0.3333, 0.4242], ["N", 0.0, 0.5, 0.4108], ["N", 0.1667, 0.8333, 0.4108], ["N", 0.0, 0.0, 0.4108], ["N", 0.1667, 0.3333, 0.4108], ["N", 0.3333, 0.6667, 0.4108], ["N", 0.3333, 0.1667, 0.4108], ["N", 0.5, 0.5, 0.4108], ["N", 0.6667, 0.8333, 0.4108], ["N", 0.5, 0.0, 0.4108], ["N", 0.6667, 0.3333, 0.4108], ["N", 0.8333, 0.6667, 0.4108], ["N", 0.8333, 0.1667, 0.4108], ["Ga", 0.0, 0.5, 0.3699], ["Ga", 0.1667, 0.8333, 0.3699], ["Ga", 0.0, 0.0, 0.3699], ["Ga", 0.1667, 0.3333, 0.3699], ["Ga", 0.3333, 0.6667, 0.3699], ["Ga", 0.3333, 0.1667, 0.3699], ["Ga", 0.5, 0.5, 0.3699], ["Ga", 0.6667, 0.8333, 0.3699], ["Ga", 0.5, 0.0, 0.3699], ["Ga", 0.6667, 0.3333, 0.3699], ["Ga", 0.8333, 0.6667, 0.3699], ["Ga", 0.8333, 0.1667, 0.3699], ["N", 0.1667, 0.6667, 0.3565], ["N", 0.3333, 1.0, 0.3565], ["N", 0.1667, 0.1667, 0.3565], ["N", 0.3333, 0.5, 0.3565], ["N", 0.5, 0.8333, 0.3565], ["N", 0.5, 0.3333, 0.3565], ["N", 0.6667, 0.6667, 0.3565], ["N", 0.8333, 1.0, 0.3565], ["N", 0.6667, 0.1667, 0.3565], ["N", 0.8333, 0.5, 0.3565], ["N", 0.0, 0.8333, 0.3565], ["N", 1.0, 0.3333, 0.3565], ["H", 0.3333, 1.0, 0.3351], ["H", 0.1667, 0.1667, 0.3351], ["H", 0.3333, 0.5, 0.3351], ["H", 0.5, 0.8333, 0.3351], ["H", 0.6667, 0.6667, 0.3351], ["H", 0.6667, 0.1667, 0.3351], ["H", 0.8333, 0.5, 0.3351], ["H", 0.0, 0.8333, 0.3351], ["H", 1.0, 0.3333, 0.3351], ["Ga", 0.9999, 0.4986, 0.9996], ["Ga", 0.1688, 0.8387, 0.0004], ["Ga", 0.0013, 0.0016, 0.0011], ["Ga", 0.1673, 0.3353, 0.9981], ["Ga", 0.3363, 0.6689, 0.0009], ["Ga", 0.3326, 0.1659, 0.9974], ["Ga", 0.5037, 0.5003, 0.9997], ["Ga", 0.6662, 0.8333, 0.9959], ["Ga", 0.4983, 0.0002, 0.9971], ["Ga", 0.6653, 0.3283, 0.0096], ["Ga", 0.8356, 0.6697, 0.0002], ["Ga", 0.8368, 0.1698, 0.9983], ["N", 0.1662, 0.667, 0.0131], ["N", 0.3354, 0.003, 0.0136], ["N", 0.168, 0.1705, 0.0131], ["N", 0.3351, 0.4996, 0.0125], ["N", 0.5034, 0.8357, 0.0123], ["N", 0.4988, 0.3319, 0.014], ["N", 0.6684, 0.6698, 0.0129], ["N", 0.8312, 1.0, 0.012], ["N", 0.6686, 0.163, 0.0139], ["N", 0.834, 0.4998, 0.0136], ["N", 0.0008, 0.8343, 0.0139], ["N", 0.0023, 0.3348, 0.0131], ["Ga", 0.167, 0.6672, 0.0541], ["Ga", 0.3342, 0.0009, 0.0538], ["Ga", 0.1672, 0.1676, 0.0538], ["Ga", 0.3328, 0.4993, 0.0538], ["Ga", 0.5015, 0.8342, 0.0533], ["Ga", 0.4966, 0.3326, 0.0551], ["Ga", 0.6668, 0.6683, 0.0536], ["Ga", 0.8321, 0.9991, 0.0533], ["Ga", 0.6667, 0.1626, 0.055], ["Ga", 0.8359, 0.5025, 0.0552], ["Ga", 0.0009, 0.8341, 0.0545], ["Ga", 0.0006, 0.3331, 0.0538], ["N", 0.0, 0.5, 0.0678], ["N", 0.1667, 0.8333, 0.0678], ["N", 0.0, 0.0, 0.0678], ["N", 0.1667, 0.3333, 0.0678], ["N", 0.3333, 0.6667, 0.0678], ["N", 0.3333, 0.1667, 0.0678], ["N", 0.5, 0.5, 0.0678], ["N", 0.6667, 0.8333, 0.0678], ["N", 0.5, 0.0, 0.0678], ["N", 0.6667, 0.3333, 0.0678], ["N", 0.8333, 0.6667, 0.0678], ["N", 0.8333, 0.1667, 0.0678], ["Ga", 0.0, 0.5, 0.1087], ["Ga", 0.1667, 0.8333, 0.1087], ["Ga", 0.0, 0.0, 0.1087], ["Ga", 0.1667, 0.3333, 0.1087], ["Ga", 0.3333, 0.6667, 0.1087], ["Ga", 0.3333, 0.1667, 0.1087], ["Ga", 0.5, 0.5, 0.1087], ["Ga", 0.6667, 0.8333, 0.1087], ["Ga", 0.5, 0.0, 0.1087], ["Ga", 0.6667, 0.3333, 0.1087], ["Ga", 0.8333, 0.6667, 0.1087], ["Ga", 0.8333, 0.1667, 0.1087], ["N", 0.1667, 0.6667, 0.1221], ["N", 0.3333, 1.0, 0.1221], ["N", 0.1667, 0.1667, 0.1221], ["N", 0.3333, 0.5, 0.1221], ["N", 0.5, 0.8333, 0.1221], ["N", 0.5, 0.3333, 0.1221], ["N", 0.6667, 0.6667, 0.1221], ["N", 0.8333, 1.0, 0.1221], ["N", 0.6667, 0.1667, 0.1221], ["N", 0.8333, 0.5, 0.1221], ["N", 0.0, 0.8333, 0.1221], ["N", 1.0, 0.3333, 0.1221], ["Ga", 0.1667, 0.6667, 0.1631], ["Ga", 0.3333, 1.0, 0.1631], ["Ga", 0.1667, 0.1667, 0.1631], ["Ga", 0.3333, 0.5, 0.1631], ["Ga", 0.5, 0.8333, 0.1631], ["Ga", 0.5, 0.3333, 0.1631], ["Ga", 0.6667, 0.6667, 0.1631], ["Ga", 0.8333, 1.0, 0.1631], ["Ga", 0.6667, 0.1667, 0.1631], ["Ga", 0.8333, 0.5, 0.1631], ["Ga", 0.0, 0.8333, 0.1631], ["Ga", 1.0, 0.3333, 0.1631], ["N", 0.0, 0.5, 0.1765], ["N", 0.1667, 0.8333, 0.1765], ["N", 0.0, 0.0, 0.1765], ["N", 0.1667, 0.3333, 0.1765], ["N", 0.3333, 0.6667, 0.1765], ["N", 0.3333, 0.1667, 0.1765], ["N", 0.5, 0.5, 0.1765], ["N", 0.6667, 0.8333, 0.1765], ["N", 0.5, 0.0, 0.1765], ["N", 0.6667, 0.3333, 0.1765], ["N", 0.8333, 0.6667, 0.1765], ["N", 0.8333, 0.1667, 0.1765], ["Ga", 0.0, 0.5, 0.2175], ["Ga", 0.1667, 0.8333, 0.2175], ["Ga", 0.0, 0.0, 0.2175], ["Ga", 0.1667, 0.3333, 0.2175], ["Ga", 0.3333, 0.6667, 0.2175], ["Ga", 0.3333, 0.1667, 0.2175], ["Ga", 0.5, 0.5, 0.2175], ["Ga", 0.6667, 0.8333, 0.2175], ["Ga", 0.5, 0.0, 0.2175], ["Ga", 0.6667, 0.3333, 0.2175], ["Ga", 0.8333, 0.6667, 0.2175], ["Ga", 0.8333, 0.1667, 0.2175], ["N", 0.1667, 0.6667, 0.2309], ["N", 0.3333, 1.0, 0.2309], ["N", 0.1667, 0.1667, 0.2309], ["N", 0.3333, 0.5, 0.2309], ["N", 0.5, 0.8333, 0.2309], ["N", 0.5, 0.3333, 0.2309], ["N", 0.6667, 0.6667, 0.2309], ["N", 0.8333, 1.0, 0.2309], ["N", 0.6667, 0.1667, 0.2309], ["N", 0.8333, 0.5, 0.2309], ["N", 0.0, 0.8333, 0.2309], ["N", 1.0, 0.3333, 0.2309], ["H", 0.3333, 1.0, 0.2522], ["H", 0.1667, 0.1667, 0.2522], ["H", 0.3333, 0.5, 0.2522], ["H", 0.5, 0.8333, 0.2522], ["H", 0.6667, 0.6667, 0.2522], ["H", 0.6667, 0.1667, 0.2522], ["H", 0.8333, 0.5, 0.2522], ["H", 0.0, 0.8333, 0.2522], ["H", 1.0, 0.3333, 0.2522], ["La", 0.8528, 0.8226, 0.9312], ["La", 0.8545, 0.6499, 0.7147], ["O", 0.1742, 0.9841, 0.6747], ["O", 0.319, 0.1491, 0.6273], ["La", 0.6927, 0.4411, 0.942], ["O", 0.5308, 0.5042, 0.625], ["O", 0.3398, 0.3098, 0.6799], ["O", 0.8118, 0.1246, 0.7392], ["Hf", 0.9887, 0.3313, 0.9305], ["Hf", 0.982, 0.2246, 0.7606], ["La", 0.6712, 0.3112, 0.871], ["O", 0.149, 0.5253, 0.9133], ["La", 0.1723, 0.5979, 0.6573], ["Hf", 0.4051, 0.6097, 0.8048], ["Hf", 0.5168, 0.3248, 0.7014], ["N", 0.8974, 0.7571, 0.8022], ["N", 0.082, 0.6654, 0.8452], ["O", 0.7443, 0.1671, 0.8546], ["La", 0.2542, 0.9425, 0.7248], ["O", 0.5531, 0.0542, 0.7807], ["O", 0.2097, 0.9942, 0.7741], ["O", 0.6319, 0.4089, 0.7889], ["N", 0.8598, 0.857, 0.871], ["O", 0.3422, 0.3957, 0.8055], ["Hf", 0.459, 0.7833, 0.7039], ["O", 0.026, 0.01, 0.6293], ["O", 0.264, 0.8196, 0.913], ["O", 0.5544, 0.6064, 0.8348], ["O", 0.8209, 0.3366, 0.6732], ["N", 0.4371, 0.2541, 0.8531], ["O", 0.3295, 0.6651, 0.9619], ["O", 0.9188, 0.0457, 0.7849], ["Hf", 0.3382, 0.0045, 0.6511], ["O", 0.9144, 0.3258, 0.784], ["O", 0.8119, 0.3223, 0.9139], ["N", 0.3719, 0.8198, 0.7381], ["O", 0.6837, 0.3242, 0.6256], ["N", 0.992, 0.1601, 0.9112], ["O", 0.0066, 0.0002, 0.9625], ["Hf", 0.9962, 0.8329, 0.6516], ["O", 0.2805, 0.5438, 0.8404], ["La", 0.0591, 0.4747, 0.821], ["Hf", 0.1504, 0.1563, 0.94], ["Hf", 0.9697, 0.7686, 0.8435], ["N", 0.8398, 0.7994, 0.6773], ["N", 0.5051, 0.0204, 0.9586], ["O", 0.3414, 0.6917, 0.6239], ["La", 0.2787, 0.7068, 0.8734], ["O", 0.7643, 0.5807, 0.8478], ["O", 0.1778, 0.8388, 0.962], ["La", 0.6645, 0.0538, 0.9261], ["La", 0.6738, 0.9506, 0.8488], ["N", 0.239, 0.6192, 0.7862], ["O", 0.4441, 0.1706, 0.7316], ["Hf", 0.2303, 0.3516, 0.7129], ["O", 0.6344, 0.9844, 0.6745], ["O", 0.4993, 0.1608, 0.6738], ["O", 0.9912, 0.6547, 0.6719], ["Hf", 0.3493, 0.0216, 0.9358], ["La", 0.3409, 0.8932, 0.8023], ["Hf", 0.0469, 0.0678, 0.8781], ["La", 0.6452, 0.9064, 0.767], ["O", 0.4345, 0.503, 0.8849], ["O", 0.6671, 0.8247, 0.9564], ["O", 0.1552, 0.2085, 0.7459], ["N", 0.3238, 0.167, 0.9586], ["O", 0.1754, 0.8401, 0.6275], ["N", 0.6724, 0.8142, 0.625], ["O", 0.1763, 0.3353, 0.6274], ["Hf", 0.3353, 0.0665, 0.8713], ["O", 0.5077, 0.6934, 0.6694], ["O", 0.8427, 0.1958, 0.9604], ["O", 0.8385, 0.6658, 0.6265], ["O", 0.0953, 0.4008, 0.7361], ["O", 0.5853, 0.6605, 0.781], ["O", 0.3902, 0.9344, 0.8505], ["Hf", 0.0013, 0.925, 0.7762], ["O", 0.135, 0.9657, 0.8491], ["O", 0.0746, 0.2072, 0.6856], ["O", 0.0754, 0.6911, 0.7348], ["O", 0.521, 0.4902, 0.9619], ["Hf", 0.1754, 0.6711, 0.9432], ["N", 0.1899, 0.061, 0.9049], ["La", 0.6946, 0.2686, 0.7606], ["O", 0.3487, 0.84, 0.6743], ["Hf", 0.8251, 0.4862, 0.6497], ["O", 0.1522, 0.3293, 0.9585], ["O", 0.8417, 0.657, 0.9621], ["O", 0.2919, 0.5758, 0.7062], ["Hf", 0.3482, 0.3795, 0.8504], ["O", 0.5107, 0.8224, 0.8124], ["Hf", 0.6504, 0.653, 0.6509], ["La", 0.4624, 0.6007, 0.93], ["O", 0.0021, 0.5018, 0.9605], ["O", 0.9397, 0.8736, 0.7381], ["Hf", 0.6891, 0.5918, 0.8062], ["O", 0.5851, 0.7988, 0.8893], ["N", 0.6951, 0.59, 0.9104], ["O", 0.801, 0.1433, 0.6263], ["O", 0.4188, 0.4016, 0.7292], ["Hf", 0.1839, 0.1978, 0.6514], ["Hf", 0.1993, 0.6176, 0.7442], ["Hf", 0.6603, 0.6603, 0.8737], ["O", 0.4996, 0.0085, 0.6256], ["Hf", 0.5267, 0.8412, 0.6413], ["O", 0.6919, 0.4166, 0.7258], ["Hf", 0.6828, 0.17, 0.6528], ["La", 0.8421, 0.9946, 0.6969], ["N", 0.4931, 0.12, 0.9024], ["La", 0.3731, 0.2695, 0.7711], ["O", 0.9924, 0.5082, 0.6255], ["O", 0.1479, 0.2419, 0.8551], ["O", 0.6735, 0.498, 0.6747], ["O", 0.6382, 0.8329, 0.7223]]}, "definitions": "The barrier for holes is the channel's valence edge less the insulator's, and that for electrons is the insulator's conduction edge less the channel's. By our own rule, the glass's valence edge passes over one filled level for every 20 anions, which in oxides usually puts it 0.2 to 0.7 eV under the highest, and with nitrogen can put it further. Its conduction edge passes over up to as many empty levels that are spread over fewer than ten atoms.", "run_times": ["r²SCAN and HSE06 on the channel's crystal (4 atoms): 11 s on 16 vCPUs (Intel Xeon).", "melt, quench and vibrations of the glass with PET-MAD, 6 runs (100 atoms): 1,857 to 4,046 s each on 4 vCPUs (AMD EPYC).", "r²SCAN relaxation of the glass in the DFT code, 6 runs (100 atoms): 203 to 809 s each on 16 vCPUs (Intel Xeon).", "levels of the glass in the DFT code, once with HSE06 and twice with dielectric-dependent PBE0, 6 runs (100 atoms): 715 to 841 s each on 16 vCPUs (Intel Xeon).", "melt and quench of the insulator on the channel with PET-MAD, 10 runs (282 atoms): 498 to 2,034 s each on 16 vCPUs (AMD EPYC, Intel Xeon).", "r²SCAN relaxation of the stack in the DFT code, 10 runs (372 atoms): 534 to 1,043 s each on 16 vCPUs (AMD EPYC, Intel Xeon)."]}